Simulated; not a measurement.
{"material": "amorphous SiO₂/largely crystalline HfO₂ with an oxide layer of 75% B and 25% Ga", "family": "dipole layers between amorphous silica and largely crystalline hafnia", "design": {"dopant": "B", "codopant": "Ga", "share": 25}, "added_cations_1e14_per_cm2": {"B": 5.44, "Ga": 1.81}, "method": "Learned potentials made this structure. NEP89 quenched the two films, and PET-MAD relaxed them, and then, with every mass set to 25 u, melted the middle of the stack at 5000 K, held it at 3200 K for 4.5 ps, cooled it to 1400 K in 9 ps and then to 100 K, and relaxed it. r²SCAN at 500 eV (PAW, Γ point, dipole correction) then relaxed it for up to 12 steps, towards 0.12 eV/Å. Atoms tagged 0 stayed where the potentials put them, and those tagged 2 moved as one body. The undoped stacks' and crystalline oxides' values were calculated beforehand in the DFT code, with the same PAW files. A threshold shift is the vacuum step of a blank, which is the same stack with a layer of HfO₂, less this stack's.", "check_against_measurements": "This method missed its check: for six elements, differences between mean shifts were 0.32 V off, where 0.25 was allowed and predicting no change gives 0.44. That supports a large change's direction, and not its size. The other quantities are unchecked. No measured shift was compared for B. No measured shift was compared for Ga.", "limits": "There is no silicon channel, gate metal or fixed charge, and the layer was put at the interface by hand. The potentials have no explicit long-range electrostatics. PET-MAD's energies favour large dipoles more than r²SCAN's do, so it probably exaggerates differences between layers. The slab's free faces can set its gap. The melt's height is fixed by an assumed volume for each oxide, which the added thickness mostly repeats.", "note": "This is one small glass. Its step scatters from glass to glass by 0.6 to 1.2 V, depending on the layer, so only the mean of many is a prediction. A state's shares are as the DFT code divides it among the atoms, and another division would give other shares.", "zero_of_the_shifts": "The blank only adds HfO₂ to HfO₂, which should shift nothing, yet its vacuum step lies 0.26 ± 0.05 V from that of the stack with no layer, for an unknown cause. So the zero of these shifts is unsure by about that much, and those from the blank were mostly more negative than the measured ones.", "threshold_shift_of_all_cells_V": {"mean": 0.026, "standard_error": 0.08, "cells": 128, "mean_from_the_stack_with_no_layer": 0.29}, "r2SCAN": {"vacuum_step_hafnia_less_silica_eV": -1.849, "slab_gap_eV": 3.377, "highest_filled_state_shares": {"Si": 0.05, "O": 0.94, "Hf": 0.0, "B": 0.0, "Ga": 0.0}, "lowest_empty_state_shares": {"Si": 0.0, "O": 0.43, "Hf": 0.53, "B": 0.01, "Ga": 0.02}, "threshold_shift_V": 0.369, "largest_force_left_eV_per_angstrom": 0.111, "dopants": {"B": {"effective_coordination_number": 2.91, "oxygen_bond_angstrom": 1.367, "share_of_its_oxygens_on_Si": 0.41, "share_of_its_oxygens_on_Hf": 0.53}, "Ga": {"effective_coordination_number": 4.36, "oxygen_bond_angstrom": 1.894, "share_of_its_oxygens_on_Si": 0.12, "share_of_its_oxygens_on_Hf": 0.75}}, "Si_O_Si_bridges": 43, "oxygens_on_one_Si": 11, "O_O_bonds": 0}, "structure_from_the_learned_potentials": {"cell_angstrom": [10.5, 10.5, 29.0], "elements": "Si O Si O O O O O O Si O O Si O O O Si O O O Si O O O Si O O O O O Si O Si Si Si Si Si Si O O O O O Si Si O O O Si O O Si O Si Si O O Si O Si O O O O Si O O O O O Si O O Hf O O O O O O O O Hf Hf O Hf O O Hf O O O O O O O O O Hf Hf Hf Hf Hf Hf Hf O Hf O O O O O Hf Hf Hf Hf O O O Hf O O O Hf O O O Hf O O O O O Hf Hf O O O O Hf O Hf O O O B B O O B B O Ga O O O Ga O B O B O O O", "tags": "00101001100001000111111100000101000011100011011011010110011001000110111021122122111211212121211222121211122111121121221122221122221212211212122111111111111111111111", "positions_angstrom": [[4.132, 8.754, 6.125], [2.688, 8.373, 5.424], [9.528, 9.663, 12.008], [7.721, 10.191, 6.486], [8.75, 9.234, 13.381], [3.812, 10.216, 6.733], [1.936, 1.716, 6.244], [4.029, 0.64, 10.841], [4.485, 8.981, 12.24], [5.612, 3.394, 6.837], [0.353, 2.418, 8.334], [10.269, 0.332, 6.84], [8.254, 7.881, 8.661], [9.248, 2.665, 10.545], [8.756, 3.938, 8.096], [3.432, 5.638, 8.544], [9.342, 2.672, 8.927], [4.38, 3.164, 10.432], [0.953, 7.152, 12.649], [6.712, 2.098, 10.56], [4.512, 7.549, 11.457], [6.184, 2.956, 14.516], [7.944, 1.948, 12.859], [1.193, 6.522, 10.126], [0.407, 1.832, 6.795], [3.043, 1.366, 8.513], [9.001, 9.326, 8.644], [4.945, 4.82, 6.414], [0.233, 7.231, 5.745], [10.026, 8.466, 11.07], [9.237, 6.753, 6.183], [3.563, 7.693, 10.134], [8.638, 3.799, 6.469], [2.546, 6.866, 9.168], [3.883, 5.871, 6.988], [1.753, 7.31, 6.271], [0.051, 6.921, 11.278], [6.711, 1.594, 13.831], [2.033, 2.387, 10.885], [9.83, 2.774, 5.968], [2.514, 5.866, 6.093], [5.71, 3.415, 8.441], [1.263, 2.416, 13.139], [1.337, 0.812, 13.399], [7.04, 8.724, 6.267], [4.127, 4.497, 14.21], [0.33, 0.038, 12.44], [8.46, 1.379, 8.449], [5.95, 3.451, 10.027], [8.531, 0.139, 11.167], [4.424, 7.41, 7.013], [7.427, 6.134, 11.241], [5.634, 8.903, 5.463], [3.072, 5.308, 13.282], [8.119, 1.703, 11.248], [9.16, 6.843, 7.806], [8.917, 5.226, 5.756], [3.375, 1.918, 10.061], [7.924, 7.178, 10.017], [3.354, 1.25, 6.945], [6.888, 8.104, 7.789], [9.258, 5.964, 11.535], [7.098, 3.296, 6.172], [4.581, 2.198, 6.433], [8.854, 0.055, 7.599], [3.817, 6.443, 12.453], [5.567, 0.695, 13.137], [1.863, 7.658, 7.89], [7.088, 5.68, 12.878], [5.996, 7.101, 11.255], [4.27, 0.06, 12.322], [8.114, 7.74, 5.521], [9.164, 1.48, 23.522], [2.646, 10.004, 15.595], [5.826, 6.672, 15.731], [6.354, 1.478, 23.572], [9.164, 4.983, 23.52], [7.86, 0.361, 17.454], [1.424, 3.229, 21.761], [3.92, 8.479, 23.523], [1.758, 8.215, 16.562], [7.686, 5.063, 20.009], [1.387, 8.86, 18.447], [10.459, 10.227, 23.149], [1.076, 0.482, 14.976], [3.858, 3.17, 15.918], [3.915, 1.485, 23.518], [2.937, 1.537, 19.888], [7.792, 1.48, 22.05], [5.474, 0.958, 19.51], [3.956, 6.728, 21.564], [5.54, 4.097, 16.544], [9.17, 8.481, 23.523], [2.936, 0.412, 13.207], [10.122, 4.774, 19.356], [3.912, 4.983, 23.524], [6.354, 4.978, 23.574], [3.949, 3.236, 21.564], [6.222, 5.15, 14.494], [5.209, 6.729, 23.149], [5.705, 6.577, 17.686], [2.543, 4.98, 22.048], [7.318, 3.006, 16.56], [9.026, 6.627, 19.464], [4.966, 2.821, 19.585], [6.675, 3.23, 21.76], [10.461, 6.729, 23.145], [2.244, 4.351, 12.291], [3.066, 10.103, 17.694], [3.476, 6.295, 17.522], [6.745, 3.104, 18.509], [9.201, 3.228, 21.566], [0.746, 4.104, 17.832], [8.599, 3.389, 19.448], [7.791, 4.98, 22.049], [4.306, 9.837, 19.299], [9.204, 10.228, 21.565], [1.105, 4.98, 23.571], [0.162, 5.705, 16.616], [8.698, 10.248, 19.244], [1.104, 1.478, 23.576], [6.361, 8.481, 23.575], [6.678, 10.228, 21.757], [5.204, 3.23, 23.147], [6.782, 4.736, 10.507], [4.74, 5.09, 19.044], [6.68, 6.731, 21.763], [5.212, 10.228, 23.148], [1.428, 10.23, 21.761], [3.954, 10.226, 21.566], [8.089, 8.448, 19.868], [9.204, 6.731, 21.563], [1.328, 2.233, 18.212], [2.547, 8.481, 22.049], [2.54, 1.48, 22.05], [3.696, 2.62, 18.005], [7.954, 4.663, 15.569], [1.43, 6.731, 21.755], [0.183, 7.392, 18.847], [10.455, 3.228, 23.149], [2.223, 4.256, 16.329], [7.796, 8.48, 22.05], [1.111, 8.478, 23.572], [2.712, 8.676, 19.914], [7.378, 1.067, 15.313], [3.456, 5.391, 18.6], [1.759, 7.474, 13.665], [5.368, 8.342, 18.499], [8.209, 1.493, 19.998], [7.829, 0.004, 16.156], [8.66, 8.597, 14.592], [7.86, 6.502, 17.713], [8.922, 6.175, 16.165], [2.282, 8.603, 14.112], [2.314, 4.854, 19.09], [3.75, 1.245, 15.593], [1.959, 6.335, 16.284], [2.181, 6.241, 14.385], [2.563, 2.061, 18.686], [9.037, 7.326, 14.784], [1.842, 3.056, 12.072], [8.16, 9.286, 15.702], [0.008, 10.232, 18.647], [9.196, 3.194, 17.495]]}, "structure_after_r2SCAN": {"cell_angstrom": [10.5, 10.5, 29.0], "elements": "Si O Si O O O O O O Si O O Si O O O Si O O O Si O O O Si O O O O O Si O Si Si Si Si Si Si O O O O O Si Si O O O Si O O Si O Si Si O O Si O Si O O O O Si O O O O O Si O O Hf O O O O O O O O Hf Hf O Hf O O Hf O O O O O O O O O Hf Hf Hf Hf Hf Hf Hf O Hf O O O O O Hf Hf Hf Hf O O O Hf O O O Hf O O O Hf O O O O O Hf Hf O O O O Hf O Hf O O O B B O O B B O Ga O O O Ga O B O B O O O", "tags": "00101001100001000111111100000101000011100011011011010110011001000110111021122122111211212121211222121211122111121121221122221122221212211212122111111111111111111111", "positions_angstrom": [[4.132, 8.754, 6.125], [2.688, 8.373, 5.424], [9.638, 9.542, 11.828], [7.721, 10.191, 6.486], [8.875, 9.042, 13.171], [3.812, 10.216, 6.733], [1.936, 1.716, 6.244], [4.132, 0.463, 10.709], [4.71, 8.777, 12.14], [5.612, 3.394, 6.837], [0.353, 2.418, 8.334], [10.269, 0.332, 6.84], [8.254, 7.881, 8.661], [9.285, 2.613, 10.544], [8.756, 3.938, 8.096], [3.432, 5.638, 8.544], [9.342, 2.672, 8.927], [4.451, 3.028, 10.478], [0.899, 6.933, 12.578], [6.756, 1.939, 10.495], [4.527, 7.385, 11.312], [6.173, 2.751, 14.343], [8.007, 1.775, 12.788], [1.235, 6.373, 10.069], [0.407, 1.832, 6.795], [3.043, 1.366, 8.513], [9.001, 9.326, 8.644], [4.945, 4.82, 6.414], [0.233, 7.231, 5.745], [10.168, 8.349, 10.909], [9.237, 6.753, 6.183], [3.488, 7.757, 10.12], [8.638, 3.799, 6.469], [2.546, 6.866, 9.168], [3.883, 5.871, 6.988], [1.753, 7.31, 6.271], [0.064, 6.774, 11.164], [6.744, 1.382, 13.697], [2.091, 2.171, 10.872], [9.83, 2.774, 5.968], [2.514, 5.866, 6.093], [5.71, 3.415, 8.441], [1.424, 2.248, 13.141], [1.443, 0.622, 13.268], [7.04, 8.724, 6.267], [4.165, 4.264, 13.968], [0.41, -0.05, 12.269], [8.46, 1.379, 8.449], [6.008, 3.318, 10.008], [8.62, 0.031, 11.038], [4.424, 7.41, 7.013], [7.44, 6.03, 11.101], [5.634, 8.903, 5.463], [3.095, 5.12, 13.103], [8.18, 1.578, 11.168], [9.16, 6.843, 7.806], [8.917, 5.226, 5.756], [3.447, 1.793, 10.048], [7.917, 7.273, 10.068], [3.354, 1.25, 6.945], [6.888, 8.104, 7.789], [9.259, 5.828, 11.35], [7.098, 3.296, 6.172], [4.581, 2.198, 6.433], [8.854, 0.055, 7.599], [3.811, 6.303, 12.323], [5.639, 0.486, 12.988], [1.863, 7.658, 7.89], [7.079, 5.804, 12.759], [5.847, 6.706, 10.854], [4.37, -0.162, 12.166], [8.114, 7.74, 5.521], [9.133, 0.999, 23.211], [2.739, 9.719, 15.384], [5.726, 6.474, 15.516], [6.324, 0.997, 23.261], [9.134, 4.502, 23.208], [7.808, -0.216, 17.231], [1.394, 2.748, 21.449], [3.889, 7.998, 23.212], [1.744, 7.874, 16.301], [7.692, 4.584, 19.692], [1.363, 8.484, 18.171], [10.428, 9.746, 22.838], [1.169, 0.216, 14.822], [3.93, 2.899, 15.685], [3.884, 1.004, 23.207], [2.876, 1.024, 19.567], [7.761, 0.999, 21.738], [5.464, 0.582, 19.324], [3.925, 6.247, 21.252], [5.556, 3.952, 16.337], [9.139, 8.0, 23.212], [3.012, 0.159, 13.023], [10.136, 4.322, 19.085], [3.881, 4.502, 23.212], [6.323, 4.497, 23.262], [3.918, 2.755, 21.252], [6.196, 5.027, 14.269], [5.178, 6.248, 22.838], [5.672, 6.218, 17.46], [2.512, 4.5, 21.736], [7.337, 2.829, 16.263], [9.037, 6.174, 19.165], [5.02, 2.448, 19.32], [6.644, 2.749, 21.448], [10.43, 6.248, 22.833], [2.21, 4.207, 12.135], [3.062, 9.756, 17.441], [3.444, 5.958, 17.367], [6.755, 2.68, 18.189], [9.17, 2.747, 21.254], [0.764, 3.719, 17.544], [8.619, 2.92, 19.136], [7.76, 4.499, 21.738], [4.26, 9.479, 19.063], [9.173, 9.747, 21.254], [1.074, 4.499, 23.259], [0.17, 5.338, 16.358], [8.675, 9.77, 18.985], [1.073, 0.997, 23.265], [6.33, 8.0, 23.263], [6.647, 9.748, 21.446], [5.173, 2.749, 22.836], [6.956, 4.518, 10.503], [4.734, 4.704, 18.829], [6.649, 6.25, 21.451], [5.181, 9.747, 22.836], [1.397, 9.749, 21.45], [3.923, 9.745, 21.255], [8.063, 7.958, 19.594], [9.173, 6.25, 21.252], [1.363, 1.853, 17.872], [2.516, 8.0, 21.738], [2.51, 0.999, 21.738], [3.729, 2.25, 17.766], [7.95, 4.484, 15.253], [1.4, 6.25, 21.444], [0.182, 6.998, 18.581], [10.424, 2.747, 22.838], [2.283, 3.948, 16.092], [7.765, 7.999, 21.739], [1.08, 7.997, 23.261], [2.689, 8.248, 19.619], [7.36, 0.848, 15.194], [3.446, 5.017, 18.417], [1.788, 7.242, 13.518], [5.338, 7.976, 18.281], [8.192, 1.037, 19.693], [7.691, -0.36, 15.913], [8.647, 8.364, 14.332], [7.858, 6.134, 17.436], [8.969, 5.924, 15.892], [2.383, 8.363, 13.89], [2.311, 4.444, 18.891], [3.852, 0.97, 15.381], [1.962, 6.007, 16.094], [2.219, 6.006, 14.224], [2.582, 1.64, 18.384], [9.184, 7.171, 14.623], [1.896, 2.883, 12.018], [7.822, 8.968, 15.274], [-0.024, 9.843, 18.388], [9.2, 2.854, 17.16]]}, "run_times": ["melt and quench of 2 cells with the learned potential PET-MAD, 64 runs (164 atoms): 2,203 to 5,410 s each on 4 vCPUs (AMD EPYC, Intel Xeon).", "r²SCAN relaxation, 128 runs (164 atoms): 99 to 746 s each on 16 vCPUs (AMD EPYC, Intel Xeon).", "HSE06 single point, 4 runs (164 atoms): 382 to 985 s each on 16 vCPUs (AMD EPYC, Intel Xeon)."]}